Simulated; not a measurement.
{"formula": "Mg2CuIn", "space_group": "Amm2", "property": "relaxed structure and formation energy", "method": {"name": "r²SCAN", "program": "dft", "known_error": "On alloys and other crystals with few anions or none in our tests, it missed measured formation enthalpies by 0.05 eV per atom and volumes by 1.5% on average. Its competing phases and elements may have used any of our builds. Put on one zero, their energies agreed within 0.13 meV per atom in nine of ten, but about one magnetic run in fifty ended in another state."}, "notes": ["A learned potential took the relaxation's first steps, and DFT finished it. No distortion of lower symmetry was looked for, except any that an order of spins or orbitals brings, so the crystal may be unstable against one.", "The hull is built from a list of measured and predicted phases of these elements, in the same method. Most of those were relaxed by a learned potential and then loosely by DFT, which in a few left the potential's cell as it was.", "In our tests the cohesive energies of 22 transition metals missed by 0.4 eV per atom on average, and a compound carries its elements' errors in proportion.", "The states at the Fermi level are averaged over about 0.1 eV.", "A label such as Mg1 counts that element's sites, in the structure's order.", "The formation energy is relative to hcp Mg, fcc Cu and tetragonal In.", "Our list of phases has no other structure of this formula, so none was compared."], "values": {"formation_energy_eV_per_atom": -0.052, "energy_above_hull_meV_per_atom": 79, "cohesive_energy_eV_per_atom": 2.48, "band_gap_eV": 0.0, "states_at_fermi_level_per_eV_per_atom": 0.3, "unenhanced_sommerfeld_coefficient_mJ_per_K2_per_mol_of_atoms": 0.71, "density_g_per_cm3": 4.88, "volume_Å3_per_atom": 19.3, "magnetic_order": "none", "dimensions_of_bonding": 3, "is_polar": true, "nearest_neighbours_Å": {"Cu–In": 2.67, "Mg–Cu": 2.73}, "neighbours": {"Mg1": "3 Cu (1 at 2.73 and 2 at 3.12 Å), 4 In at 2.98 Å and 6 Mg (2 at 3.22 and 4 at 3.26 Å)", "Mg2": "4 Cu at 2.91 Å, 3 In (2 at 2.94 and 1 at 2.95 Å) and 6 Mg (2 at 3.22 and 4 at 3.26 Å)", "Cu": "2 In at 2.67 Å, 7 Mg (1 at 2.73, 4 at 2.91 and 2 at 3.12 Å) and 2 Cu at 3.22 Å", "In": "2 Cu at 2.67 Å (112° apart), 7 Mg (2 at 2.94, 1 at 2.95 and 4 at 2.98 Å) and 2 In at 3.22 Å"}, "lowest_mixture_of_other_formulas": [{"formula": "Mg2In", "space_group": "P-62m", "share_of_atoms": 0.5, "formation_energy_eV_per_atom": -0.13, "structure_is_from": "the Materials Project"}, {"formula": "Mg2Cu3In", "space_group": "P6_3/mmc", "share_of_atoms": 0.5, "formation_energy_eV_per_atom": -0.133, "structure_is_by_analogy": true}], "energy_above_that_mixture_meV_per_atom": 79}, "structure": {"cell": {"a": 4.425, "b": 3.225, "c": 10.819}, "sites": [["Mg", "2a", 0, 0, 0], ["Mg", "2b", 0.5, 0, 0.3372], ["Cu", "2a", 0, 0, 0.7472], ["In", "2b", 0.5, 0, 0.6099]], "relaxed_in": "r²SCAN", "before_relaxation": {"source": "a calculated one from the Alexandria database", "space_group": "Amm2", "cell": {"a": 4.465, "b": 3.263, "c": 10.911}, "sites": [["Mg", "2a", 0, 0, 0], ["Mg", "2b", 0.5, 0, 0.3375], ["Cu", "2a", 0, 0, 0.7498], ["In", "2b", 0.5, 0, 0.6094]]}}, "notes_on_the_results": {"notes": ["No moments survive from a start with parallel spins."]}, "run_times": {"relaxation_and_ground_state": ["The learned potential PET-MAD, first guess at the structure, which DFT may not use (4 atoms): 16 s on 4 vCPUs (Intel Xeon).", "r²SCAN single point, 3 runs (4 atoms): from 9 s (384 k-points, light settings) to 16 s (384 k-points, spin-polarised, light settings) on 4 vCPUs (Intel Xeon), summing to 39 s.", "r²SCAN relaxation (4 atoms, 480 k-points, 5 steps): 28 s on 4 vCPUs (Intel Xeon).", "r²SCAN relaxation (4 atoms, 3,000 k-points, 6 steps): 30 s on 16 vCPUs (Intel Xeon).", "r²SCAN single point with band energies (4 atoms, 576 k-points, bands at 428 k-points): 30 s on 4 vCPUs (Intel Xeon).", "Together these used 16 vCPU-minutes."]}}